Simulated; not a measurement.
{"formula": "LaFe4P12", "space_group": "Im-3", "property": "phonon spectrum", "method": {"name": "harmonic phonons by finite displacements in r²SCAN", "program": "The DFT code for the forces and phonopy 4.13 for the interpolation, with our own scripts for the force constants and sums", "known_error": "In our tests on crystals that r²SCAN makes metals without moments, the entropy at 298 K was typically 2% from the measured one and at worst 13% too low (13 crystals), the highest optical frequency at Γ, without any longitudinal shift, typically 4% and at worst 14% (14), and the zone's boundary wasn't tested."}, "notes": ["The force constants are from frozen waves at 3 distinct wavevectors, on a superlattice that is at least 13 Å across.", "The electrons are smeared by 0.15 eV, which weakens any anomaly that comes from the Fermi surface.", "The sums over the modes are given whether or not the crystal survives to each temperature, and leave out anharmonicity, thermal expansion and the electrons' part.", "The k-points can move a metal's low modes far: in our tests a denser mesh raised one by half in one metal, and made a large imaginary one real in another.", "An instability that the Fermi surface causes between the calculated wavevectors could be missed, as could a weak one to a uniform strain.", "The Debye temperature is that of a Debye spectrum with the same mean frequency, and can lie far from the usual one, which rests on the sound waves.", "The dispersion's lines are in the reciprocal axes of the conventional cell, and run from Γ up to the wave that doubles the primitive cell. A point with * is interpolated, which is least sure for the lowest branches, and can make a real mode imaginary."], "structure": {"cell": {"a": 7.804}, "sites": [["La", "2a", 0, 0, 0], ["Fe", "8c", 0.25, 0.25, 0.25], ["P", "24g", 0, 0.1514, 0.3537]], "relaxed_in": "r²SCAN", "starting_structure": "a measured one from the Crystallography Open Database"}, "values": {"has_imaginary_modes": false, "highest_frequency_cm-1": 434, "optical_frequencies_at_gamma_cm-1": [118, 118, 118, 213, 213, 213, 216, 260, 260, 260, 266, 266, 270, 270, 270, 292, 292, 292, 302, 302, 302, 325, 325, 325, 328, 328, 328, 330, 330, 336, 358, 364, 364, 364, 368, 368, 376, 376, 376, 379, 379, 379, 416, 416, 423, 429, 429, 429], "frequencies_at_zone_boundary_cm-1": {"N": [95, 105, 111, 154, 155, 170, 178, 202, 216, 223, 225, 232, 238, 248, 250, 256, 264, 272, 278, 280, 289, 301, 302, 309, 319, 325, 328, 333, 334, 342, 345, 348, 351, 352, 353, 358, 360, 361, 362, 362, 368, 372, 374, 394, 396, 416, 417, 419, 427, 429, 432], "H": [103, 103, 103, 166, 166, 166, 195, 195, 195, 226, 226, 226, 245, 245, 245, 253, 267, 267, 267, 292, 292, 313, 313, 313, 316, 316, 337, 337, 337, 342, 342, 342, 349, 349, 349, 358, 358, 359, 359, 359, 367, 367, 367, 369, 416, 419, 419, 419, 430, 431, 431]}, "dispersion_cm-1": {"(ζ, 0, 0)": {"ζ = 0": [0, 0, 0, 118, 118, 118, 213, 213, 213, 216, 260, 260, 260, 266, 266, 270, 270, 270, 292, 292, 292, 302, 302, 302, 325, 325, 325, 328, 328, 328, 330, 330, 336, 358, 364, 364, 364, 368, 368, 376, 376, 376, 379, 379, 379, 416, 416, 423, 429, 429, 429], "ζ = 1/2*": [88, 89, 110, 128, 136, 181, 191, 208, 208, 212, 226, 228, 247, 249, 255, 257, 265, 279, 281, 294, 294, 298, 307, 310, 322, 326, 326, 331, 333, 338, 340, 344, 349, 354, 354, 359, 359, 363, 364, 364, 366, 368, 374, 380, 411, 414, 418, 422, 424, 427, 434], "ζ = 1": [103, 103, 103, 166, 166, 166, 195, 195, 195, 226, 226, 226, 245, 245, 245, 253, 267, 267, 267, 292, 292, 313, 313, 313, 316, 316, 337, 337, 337, 342, 342, 342, 349, 349, 349, 358, 358, 359, 359, 359, 367, 367, 367, 369, 416, 419, 419, 419, 430, 431, 431]}, "(ζ, ζ, 0)": {"ζ = 0": [0, 0, 0, 118, 118, 118, 213, 213, 213, 216, 260, 260, 260, 266, 266, 270, 270, 270, 292, 292, 292, 302, 302, 302, 325, 325, 325, 328, 328, 328, 330, 330, 336, 358, 364, 364, 364, 368, 368, 376, 376, 376, 379, 379, 379, 416, 416, 423, 429, 429, 429], "ζ = 1/4*": [70, 75, 99, 123, 125, 142, 202, 208, 209, 217, 240, 244, 244, 257, 257, 272, 274, 281, 281, 287, 289, 299, 301, 311, 314, 321, 326, 333, 334, 335, 338, 341, 346, 357, 358, 359, 362, 363, 366, 368, 369, 373, 381, 388, 391, 415, 416, 420, 427, 428, 433], "ζ = 1/2": [95, 105, 111, 154, 155, 170, 178, 202, 216, 223, 225, 232, 238, 248, 250, 256, 264, 272, 278, 280, 289, 301, 302, 309, 319, 325, 328, 333, 334, 342, 345, 348, 351, 352, 353, 358, 360, 361, 362, 362, 368, 372, 374, 394, 396, 416, 417, 419, 427, 429, 432]}, "(ζ, ζ, ζ)": {"ζ = 0": [0, 0, 0, 118, 118, 118, 213, 213, 213, 216, 260, 260, 260, 266, 266, 270, 270, 270, 292, 292, 292, 302, 302, 302, 325, 325, 325, 328, 328, 328, 330, 330, 336, 358, 364, 364, 364, 368, 368, 376, 376, 376, 379, 379, 379, 416, 416, 423, 429, 429, 429], "ζ = 1/2*": [107, 107, 107, 174, 174, 187, 187, 187, 208, 208, 208, 215, 247, 265, 265, 265, 273, 273, 273, 283, 283, 291, 291, 291, 321, 321, 321, 337, 337, 337, 351, 351, 353, 353, 353, 356, 356, 356, 357, 371, 371, 385, 385, 385, 386, 416, 416, 416, 429, 429, 429], "ζ = 1": [103, 103, 103, 166, 166, 166, 195, 195, 195, 226, 226, 226, 245, 245, 245, 253, 267, 267, 267, 292, 292, 313, 313, 313, 316, 316, 337, 337, 337, 342, 342, 342, 349, 349, 349, 358, 358, 359, 359, 359, 367, 367, 367, 369, 416, 419, 419, 419, 430, 431, 431]}}, "density_of_states": {"bin_width_cm-1": 25, "percent_of_modes": [0, 0, 0, 2, 4, 2, 2, 4, 6, 6, 8, 9, 8, 12, 20, 4, 7, 6]}, "mean_frequency_cm-1": 300, "mean_frequency_by_element_cm-1": {"La": 114, "Fe": 287, "P": 320}, "debye_temperature_of_the_mean_frequency_K": 576, "widest_gap_cm-1": 7, "branch_groups": [{"branches": 3, "range_cm-1": [0, 111], "kinetic_energy_percent": {"La": 81, "P": 14}}, {"branches": 48, "range_cm-1": [118, 434], "kinetic_energy_percent": {"P": 74, "Fe": 25}}], "zero_point_energy_meV_per_atom": 55.8, "vibrational_free_energy_meV_per_atom": {"50 K": 56, "100 K": 55, "200 K": 47, "298 K": 31, "600 K": -57, "1000 K": -231}, "vibrational_entropy_J_per_K_mol_atoms": {"50 K": 0.6, "100 K": 3.3, "200 K": 11.8, "298 K": 19.4, "600 K": 35.2, "1000 K": 47.6}, "isochoric_heat_capacity_J_per_K_mol_atoms": {"50 K": 1.6, "100 K": 7.4, "200 K": 17.0, "298 K": 20.8, "600 K": 23.8, "1000 K": 24.5}, "isochoric_specific_heat_at_298_K_J_per_g_K": 0.482, "mean_on_site_force_constant_N_per_m": {"La": 125, "Fe": 289, "P": 198}, "rms_displacement_along_one_axis_at_298_K_Å": {"La": 0.07, "Fe": 0.05, "P": 0.06}, "rms_displacement_along_one_axis_at_0_K_Å": {"La": 0.034, "Fe": 0.034, "P": 0.043}}, "measured": ["Measured: Debye temperature 670 K (polycrystal, calorimetric, relaxation calorimetry)."], "ground_state": {"method": "r²SCAN", "program": "dft", "energy_above_hull_meV_per_atom": 0, "magnetic_order": "none"}, "notes_on_the_results": {"notes": ["The zone's boundary is listed only where a wave doubles the cell. The softest mode there has 87% of its kinetic energy on La and 11% on P, and moves the atoms mostly across the wavevector. La moves furthest.", "The remaining notes are on the crystal's structure and ground state.", "The ground state's Fermi level lies about 1.0 eV below a gap of about 0.4 eV, with 1 hole between them for every 17 atoms."]}, "run_times": {"this_property": ["r²SCAN single point (17 atoms, 8×8×8 k-mesh): 23 s on 4 vCPUs (AMD EPYC).", "r²SCAN single point, 24 runs: from 41 s (17 atoms, 8×8×8 k-mesh) to 3.2 min (34 atoms, 256 k-points) on 16 vCPUs (AMD EPYC), summing to 44 min.", "phonopy, phonon spectrum and thermal properties from given force constants (17 atoms): 2 s on 4 vCPUs (AMD EPYC).", "phonopy, phonon density of states from given force constants (17 atoms): 2 s on 4 vCPUs (AMD EPYC).", "phonopy, phonon dispersion from given force constants (17 atoms): 1 s on 4 vCPUs (AMD EPYC).", "Together these used 12 vCPU-hours."]}}